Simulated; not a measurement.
{"formula": "Sr2ScTaO6", "space_group": "P2_1/c", "property": "point defect", "of": {"defect": "V on Sc's site"}, "method": {"name": "HSE06 supercell at one k-point, with the atoms held where r²SCAN left them after a search in PBEsol, and corrected for its size", "program": "VASP 6.6.1, with our DFT code for the band gap and the permittivities, and pydefect 0.10.1 for the correction", "known_error": "Twelve levels of V to Ni in five semiconductors, none an oxide or halide, lay 0.2 eV too near the valence band on average and up to 0.75."}, "notes": ["Charges from +2 to −4 were calculated, in a supercell of 80 atoms whose images lie 11.4 Å apart. There, at one mean-value k-point, away from Γ, VASP relaxed 33 defect structures with PBEsol, and then, with r²SCAN, the best at each charge that the defect held. A relaxation stops, often at its first step in the second functional, once it is predicted to gain under 4 meV more in the first or 8 meV in the second, and that gain is counted. One that runs out of steps may have up to 50 meV left. The size correction (after Kumagai and Oba) uses a static permittivity of 30 to 36 by axis.", "Where V has a partly filled d or f shell, its levels are less sure, since its structures and spins come from semilocal functionals, and a hybrid too can misplace such a shell.", "Only the nearest neighbours are listed, so longer bonds may be left out.", "In such a compound of Ta, HSE06's gap may be too wide as well as too narrow, and the levels' depths err with it.", "The remaining notes are on the crystal's structure and ground state.", "In a wide-gap oxide of Ti, V, Nb, Ta, Mo or W, the gap in r²SCAN is typically 0 to 15% below the measured edge of absorption, by our tests."], "structure": {"cell": {"a": 5.703, "b": 5.704, "c": 9.862, "beta": 125.28}, "sites": [["Sr", "4e", 0.2539, 0.0201, 0.7499], ["Sc", "2a", 0, 0, 0], ["Ta", "2d", 0.5, 0, 0.5], ["O", "4e", 0.197, 0.0098, 0.2569], ["O", "4e", 0.2619, 0.7173, 0.0309], ["O", "4e", 0.3153, 0.2299, 0.0316]], "relaxed_in": "r²SCAN", "starting_structure": "a calculated one from the Materials Project"}, "values": {"host_band_gap_eV": 5.09, "stable_charges": [2, 1, 0, -1], "transition_levels": [{"charges": "+2/+1", "above_valence_band_eV": 1.68, "below_conduction_band_eV": 3.42}, {"charges": "+1/0", "above_valence_band_eV": 2.51, "below_conduction_band_eV": 2.59}, {"charges": "0/-1", "above_valence_band_eV": 3.9, "below_conduction_band_eV": 1.2}]}, "ground_state": {"method": "r²SCAN", "program": "our DFT code", "energy_above_hull_meV_per_atom": 0, "magnetic_order": "none"}, "notes_on_the_results": {"notes": ["VASP then ran HSE06 on six of the defect's structures and on the perfect cell, with the atoms held. Those are the states that were stable in r²SCAN or might become so, with any other spin that lay lowest in PBEsol but that neither of the two could hold, and the hybrid hasn't tested any other charge. The valence-band top is the perfect cell's highest level, moved by r²SCAN's step from its k-point to the true top, and the gap of 5.1 eV is HSE06's by our DFT code. These values leave out spin–orbit coupling, which narrows the ground state's gap by 0.06 eV.", "As the Fermi level rises through the gap, the defect's charge goes from +2 to +1, then 0, then −1. (+2/+1) lies 1.68 eV above the valence-band top and 3.42 eV below the conduction-band bottom. (+1/0) lies 2.51 eV above the valence-band top and 2.59 eV below the conduction-band bottom. (0/−1) lies 3.90 eV above the valence-band top and 1.20 eV below the conduction-band bottom.", "Counting from the valence-band top, the study from r²SCAN's energies, in the same gap, has (+2/+1) at 2.31 eV; (+1/0) at 2.90 eV; (0/−1) at 3.81 eV.", "At a charge of +2, it has 6 O at 1.89 to 1.96 Å, where Sc had 6 O at 2.10 Å. At a charge of +1, with one unpaired electron and 89% of the atoms' spin on one V, it has 6 O at 1.89 to 2.02 Å, where Sc had 6 O at 2.10 Å. At a charge of 0, with two unpaired electrons and 96% of the atoms' spin on one V, it has 6 O at 2.02 to 2.06 Å, where Sc had 6 O at 2.10 Å. At a charge of −1, with three unpaired electrons and 89% of the atoms' spin on one V, it has 6 O at 2.08 Å, where Sc had 6 O at 2.10 Å.", "In HSE06 some of the charge is in a band at a charge of −2 and −4, so those are left out."]}, "run_times": {"this_property": ["Our DFT code, r²SCAN single point (20 atoms, 36 k-points): 6 s on 4 vCPUs (Intel Xeon 6975P-C).", "Our DFT code, HSE06 single point with band energies (20 atoms, 24 k-points, bands at 3 k-points): 56 s on 16 vCPUs (AMD EPYC).", "Our DFT code, r²SCAN single point with band energies (20 atoms, 80 k-points, bands at 4 k-points): 27 s on 4 vCPUs (Intel Xeon).", "Our DFT code, r²SCAN DFPT Γ-point phonons, permittivity and Born charges with their ground state (20 atoms, 36 k-points, further k-points of its own for the field's response): 39 s on 16 vCPUs (AMD EPYC).", "pydefect, finite-size charge corrections, 39 runs: 1 to 4 s each on 4 vCPUs, summing to 91 s.", "Its runs, timed or not, include those on the perfect crystal, and the semilocal search for the defect's structures."]}}